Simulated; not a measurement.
{"formula": "DyGaO3", "space_group": "Pnma", "property": "electric field gradients and quadrupole couplings", "method": {"name": "r²SCAN", "program": "our DFT code", "known_error": "In our tests on 74 crystals, 83 quadrupole couplings of various elements lay typically 10% from the measured ones, and within 25% four times in five, though small ones can be far off."}, "notes": ["The gradients are for atoms at rest. Vzz is the tensor's principal value of largest size. A coupling is the size of eQVzz/h, for the isotope's tabulated quadrupole moment Q (Stone, IAEA, INDC(NDS)-0833, 2021). A site's number counts its element's sites in the structure's order.", "Any hyperfine field from the 4f moments of Dy is left out.", "The remaining notes are on the crystal's structure and ground state.", "Dy is calculated as trivalent, with its 4f electrons held in the core, so their moment and levels are left out. Its PAW file is pslibrary's, regenerated with an added f projector that was set by agreement with VASP.", "The gap in r²SCAN is usually too narrow, but the 4f levels that are left out, above all Pr's and Tb's, can really lie inside a wide gap, and make the real one narrower still."], "caution": "The crystal's structure or ground state is in some doubt; see the notes after the results.", "values": {"sites": {"Dy": {"Vzz_1e21_V_per_m2": null}, "Ga": {"Vzz_1e21_V_per_m2": 1.86, "asymmetry": 0.44, "Vzz_axis": "towards a neighbouring O", "isotope": "69Ga", "quadrupole_coupling_size_MHz": 7.67, "highest_NQR_line_MHz": 3.96}, "O1": {"Vzz_1e21_V_per_m2": 5.91, "asymmetry": 0.26, "isotope": "17O", "quadrupole_coupling_size_MHz": 3.66, "highest_NQR_line_MHz": 1.08}, "O2": {"Vzz_1e21_V_per_m2": 5.71, "asymmetry": 0.36, "isotope": "17O", "quadrupole_coupling_size_MHz": 3.54, "highest_NQR_line_MHz": 1.04}}}, "structure": {"cell": {"a": 5.532, "b": 7.537, "c": 5.244}, "sites": [["Dy", "4c", 0.0678, 0.25, 0.4814], ["Ga", "4a", 0, 0, 0], ["O", "4c", 0.4657, 0.25, 0.6061], ["O", "8d", 0.1969, 0.5545, 0.6953]], "relaxed_in": "r²SCAN", "starting_structure": "a calculated one from the Materials Project"}, "ground_state": {"method": "r²SCAN", "program": "our DFT code", "energy_above_hull_meV_per_atom": 25, "magnetic_order_without_4f_moments": "none"}, "notes_on_the_results": {"notes": ["In 10²¹ V/m², Vzz comes out as −15.7 (asymmetry 0.24) at Dy. That isn't given as a value, since the 4f electrons are frozen as a round shell, which leaves out their own gradient.", "By Löwdin's projections, Ga's p orbital along the axis of Vzz holds 0.46 electrons, and the two across it 0.46 each on average. These counts move charge from anions to cations, so they compare only between sites with like neighbours, and to about 0.03 electron. In our tests an imbalance of under 0.2 electron followed the gradient poorly.", "The remaining notes are on the crystal's structure and ground state.", "Learned potentials relaxed some other structures of this formula and put them higher, and DFT didn't calculate them, so one may still be lower."]}, "run_times": {"this_property": ["Our DFT code, r²SCAN single point with electric field gradients (20 atoms, 200 k-points): 23 s on 4 vCPUs (AMD EPYC).", "Our DFT code, r²SCAN single point (20 atoms, 200 k-points): 34 s on 4 vCPUs (AMD EPYC).", "Together these used 3.8 vCPU-minutes."]}}